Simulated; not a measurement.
{"formula": "Tl3ScU2Se6", "space_group": "C2/m", "property": "effective masses", "method": {"name": "r²SCAN+rVV10 without spin–orbit coupling or phonons, as the bare bands' conductivity masses, averaged over each edge's carriers at 300 K", "program": "The DFT code and BoltzTraP2 26.3.1", "known_error": "We have no test on magnets or on bands as narrow as its holes', whose masses depend strongly on the functional, and whose real carriers often hop as small polarons."}, "notes": ["A carrier's mass is the harmonic mean over directions.", "The distance to the next band is the least at one k-point, among the states within 0.1 eV of the edge.", "The masses are averaged over magnetic domains.", "The moments are held in their order, which a real crystal may have lost at 300 K. Another order, even of nearly the same energy, can halve or double a heavy mass.", "In reality an actinide's 5f bands are much changed by spin–orbit coupling and by correlation, which are left out, so the figures for any edge that is made of them are only a rough guide.", "The remaining notes are on the crystal's structure and ground state.", "A partly filled 5f shell has several states in r²SCAN, and a calculation can end in one that is up to 0.1 eV per atom above the lowest, with another gap and another ranking of the magnetic orders.", "The ground state's moments on uranium are the spins alone, without the orbital moments that spin–orbit coupling brings. The real moments on uranium, and their order, may be quite different, or they may vanish.", "r²SCAN puts the filled 5f levels of uranium too high and the empty ones too low, so the real gap may be much wider than r²SCAN's.", "With spin–orbit coupling a gap in r²SCAN+rVV10 is usually too narrow, so it needn't be nearer the real one than the gap without.", "r²SCAN+rVV10 can choose the wrong magnetic order, or give one to a crystal that really has none."], "caution": "Some of these results are doubtful; see the notes after them.", "values": {"electron_mass_mₑ": 1.2, "electron_masses_by_direction_mₑ": {"along a": 0.75, "along b": 1.0, "normal to the ab plane": 6.3}, "electron_density_of_states_mass_mₑ": 3.2, "effective_density_of_conduction_states_at_300_K_per_cm3": 1.4e+20, "distance_to_the_next_conduction_band_of_its_spin_eV": 0.0, "hole_mass_mₑ": 13, "hole_masses_by_direction_mₑ": {"along b": 8.5, "at 7° from the normal to the bc plane": 12, "at 7° from c": 37}, "hole_density_of_states_mass_mₑ": 9.6, "effective_density_of_valence_states_at_300_K_per_cm3": 7.5e+20, "distance_to_the_next_valence_band_of_its_spin_eV": 0.0}, "structure": {"cell": {"a": 7.18, "b": 12.404, "c": 8.065, "beta": 107.21}, "sites": [["Tl", "2a", 0, 0, 0], ["Tl", "4g", 0, 0.3286, 0], ["Sc", "2d", 0, 0.5, 0.5], ["U", "4h", 0, 0.1656, 0.5], ["Se", "4i", 0.2548, 0, 0.7099], ["Se", "8j", 0.2253, 0.3424, 0.704]], "relaxed_in": "r²SCAN+rVV10", "starting_structure": "a calculated one from the Alexandria database"}, "ground_state": {"method": "r²SCAN+rVV10", "program": "dft", "energy_above_hull_meV_per_atom": 20, "magnetic_order": "antiferromagnetic"}, "notes_on_the_results": {"notes": ["The gap of these bands, 0.57 eV, is well under HSE06's, 1.33, so their edges may be other states than the real ones, or have other shapes.", "The magnetic cell is twice as large as the crystal's primitive cell. That folds the bands, so the next band can be the same one, brought from another wavevector.", "The remaining notes are on the crystal's structure and ground state.", "The ground state's band edges weren't searched for again with spin–orbit coupling, so its gap with that may be too wide."]}, "run_times": {"this_property": ["r²SCAN+rVV10 single point with band energies, 6 runs (24 atoms, 64 k-points, spin-polarised): from 77 s (bands at 46 k-points) to 9.4 min (bands at 320 k-points) on 16 vCPUs, summing to 31 min.", "BoltzTraP2, band interpolation and Boltzmann transport (24 atoms, 28 bands, 658 irreducible k-points): 45 s on 4 vCPUs (AMD EPYC).", "Together these used 8.2 vCPU-hours."]}}